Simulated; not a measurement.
{"formula": "Sn2P2Se6", "space_group": "P2_1/c", "property": "relaxed structure and ground state", "method": {"name": "optB88-vdW", "program": "VASP 6.6.1", "in_general": "The crystal is relaxed with density functional theory in VASP, a plane-wave PAW code, using optB88-vdW, a nonlocal van der Waals functional, with spin. DFT starts from a learned potential's guess (PET-MAD or PET-OMat) where that lies near the starting structure, and from the starting structure too where the guess goes far. A few collinear magnetic orders are tried wherever a moment survives, and the relaxation keeps the starting symmetry unless such an order lowers it. All this is at 0 K, for perfectly ordered crystals, without zero-point energy, spin–orbit coupling or a Hubbard U. VASP gives the energies, forces and stresses, and our own optimiser moves the atoms and the cell, with the stress corrected for the finite cutoff."}, "notes": ["Its formula, as written here, counts as 2 formula units."], "values": {"volume_Å3_per_atom": 26.22, "density_g_per_cm3": 4.9, "formation_energy_eV_per_atom": -0.251, "band_gap_eV": 1.16, "least_direct_gap_eV": 1.28, "magnetic_order": "none"}, "structure": {"cell": {"a": 6.969, "b": 7.661, "c": 11.92, "beta": 124.52}, "sites": [["Sn", "4e", 0.2441, 0.1199, 0.2814], ["P", "4e", 0.1234, 0.6085, 0.0665], ["Se", "4e", 0.1058, 0.1849, 0.9409], ["Se", "4e", 0.287, 0.7047, 0.9601], ["Se", "4e", 0.3843, 0.0055, 0.7698]], "relaxed_in": "optB88-vdW", "starting_structure": "a measured one from the Crystallography Open Database", "before_relaxation": {"space_group": "P2_1/c", "cell": {"a": 6.81, "b": 7.679, "c": 11.706, "beta": 124.47}, "sites": [["Sn", "4e", 0.2158, 0.1251, 0.254], ["P", "4e", 0.1249, 0.6062, 0.0649], ["Se", "4e", 0.1083, 0.1916, 0.944], ["Se", "4e", 0.2862, 0.6979, 0.9585], ["Se", "4e", 0.3787, 0.0075, 0.7693]]}}, "measured": ["Measured at an unlisted temperature: a = 6.810 Å, b = 7.679 Å, c = 11.706 Å and β = 124.47° (Soviet Physics, Crystallography 33, 761, 1988; COD 1540830). The relaxed volume is 3.9% larger. In the measured cell, the relaxed fractional coordinates put every atom within 0.27 Å of its measured place."], "notes_on_the_results": {"notes": ["Relaxed Sn₂P₂Se₆ (its formula unit is taken as SnPSe₃): space group P2_1/c, 20 atoms in the primitive cell, 26.22 Å³ per atom, 4.90 g/cm³", "Neighbours: Sn has 7 Se at 2.98 to 3.42 Å [1 more Se at 3.63 Å]. P has 3 Se (1 at 2.21, 1 at 2.22 and 1 at 2.26 Å) and 1 P at 2.27 Å. Se1 has 1 P at 2.21 Å and 2 Sn at 2.98 and 3.33 Å. Se2 has 1 P at 2.26 Å and 3 Sn (1 at 3.03, 1 at 3.18 and 1 at 3.42 Å). Se3 has 1 P at 2.22 Å and 2 Sn at 3.06 and 3.13 Å. The shortest Sn–P distance is 3.70 Å.", "DFT ends in this structure from the starting structure.", "Formation energy: −0.251 eV per atom, from grey Sn (space group Fd-3m), black P (space group Cmce; measured enthalpies usually start from red P or else from white P, which lies higher) and trigonal Se (space group P3_121).", "Magnetism: no moments survive from a start with parallel spins.", "Band gap (optB88-vdW): 1.16 eV, indirect, from a point near k = (0, 0.33, 0) to a point near k = (0.42, 0, −0.73). The least direct gap is 1.28 eV, at a point near k = (0.43, 0, −0.7). Here k is in the reciprocal axes of the conventional cell."]}, "run_times": {"this_calculation": ["VASP, optB88-vdW single point, 2 runs (20 atoms, 12 k-points, spin-polarised, light settings): 55 to 71 s each on 32 vCPUs.", "The learned potential PET-OMat, finite-difference Hessian to precondition DFT's relaxation, 5 runs (20 atoms): 10 to 12 s each on 4 vCPUs (AMD EPYC), summing to 55 s.", "VASP, optB88-vdW relaxation, 5 runs (20 atoms): from 2.7 min (12 k-points, 4 steps) to 19 min (48 k-points, 12 steps) on 32 vCPUs, summing to 38 min.", "VASP, optB88-vdW single point with band energies (20 atoms, 24 k-points, bands at 103 k-points): 17 min on 32 vCPUs (AMD EPYC).", "Together these used 30 vCPU-hours."]}}